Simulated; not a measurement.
{"formula": "Sr2ZnMoO6", "space_group": "C2/m", "property": "relaxed structure and formation energy", "method": {"name": "r²SCAN", "program": "dft", "known_error": "On oxides and halides in our tests, it missed measured formation enthalpies by 0.07 eV per atom and volumes by 1% on average. Its competing phases and elements may have used any of our builds. Put on one zero, their energies agreed within 0.13 meV per atom in nine of ten, but about one magnetic run in fifty ended in another state."}, "notes": ["A learned potential took the relaxation's first steps, and DFT finished it. No distortion of lower symmetry was looked for, except any that an order of spins or orbitals brings, so the crystal may be unstable against one.", "The hull is built from a list of measured and predicted phases of these elements, in the same method. Most of those were relaxed by a learned potential and then loosely by DFT, which in a few left the potential's cell as it was.", "In our tests the cohesive energies of 22 transition metals missed by 0.4 eV per atom on average, and a compound carries its elements' errors in proportion.", "A label such as O1 counts that element's sites, in the structure's order.", "The formation energy is relative to fcc Sr (ferromagnetic in r²SCAN, unlike the real metal; the moments lower that metal by about 8 meV per Sr atom), hcp Zn, bcc Mo and O₂ molecules.", "The gap in r²SCAN is typically 20 to 30% too narrow, by our tests."], "values": {"formation_energy_eV_per_atom": -2.592, "energy_above_hull_meV_per_atom": 3, "cohesive_energy_eV_per_atom": 5.37, "band_gap_eV": 2.49, "gap_is_direct": false, "least_direct_gap_eV": 2.71, "density_g_per_cm3": 5.78, "volume_Å3_per_atom": 12.42, "magnetic_order": "none", "dimensions_of_bonding": 3, "is_polar": false, "nearest_neighbours_Å": {"Mo–O": 1.91, "Zn–O": 2.08, "Sr–O": 2.52}, "neighbours": {"Sr": "12 O at 2.52 to 3.12 Å [SrO₁₂ cuboctahedron]", "Zn": "6 O at 2.08 Å [ZnO₆ octahedron]", "Mo": "6 O (2 at 1.91 and 4 at 1.92 Å) [MoO₆ octahedron]", "O1": "1 Mo at 1.91 Å, 1 Zn at 2.08 Å (Mo–O–Zn 162°) and 4 Sr (1 at 2.52, 2 at 2.82 and 1 at 3.12 Å)", "O2": "1 Mo at 1.92 Å, 1 Zn at 2.08 Å (Mo–O–Zn 166°) and 4 Sr (2 at 2.62 to 2.63 and 2 at 2.97 to 2.99 Å)"}, "shortest_distances_of_other_pairs_Å": {"Sr–Zn": 3.42, "Sr–Mo": 3.42, "Sr–Sr": 3.94, "Zn–Mo": 3.94}, "lowest_mixture_of_other_formulas": [{"formula": "Sr3MoO6", "space_group": "P1", "share_of_atoms": 0.5, "formation_energy_eV_per_atom": -2.873, "structure_is_by_analogy": true}, {"formula": "SrMoO4", "space_group": "I4_1/a", "share_of_atoms": 0.3, "formation_energy_eV_per_atom": -2.772, "structure_is_from": "the Materials Project"}, {"formula": "ZnO", "space_group": "P6_3mc", "share_of_atoms": 0.2, "formation_energy_eV_per_atom": -1.636, "structure_is_from": "the Materials Project"}], "energy_above_that_mixture_meV_per_atom": 3}, "measured": ["Measured at an unlisted temperature, in space group I4/m: a = 5.587 Å and c = 7.986 Å (Day et al., Journal of Solid State Chemistry, 2011; COD 1563082). The relaxed volume is 0.3% smaller. The relaxed crystal is less symmetric than the measured one: its cell's shape differs by strains of up to 0.8%, and its atoms are displaced by up to 0.24 Å.", "Measured on Sr2ZnMoO6 (I4/m): band gap 2.7 eV (powder, diffuse reflectance).", "Measured on Sr2ZnMoO6 (I4/m): volume 12.46 Å³/atom (diffraction)."], "structure": {"cell": {"a": 9.682, "b": 5.588, "c": 5.64, "beta": 125.5}, "sites": [["Sr", "4i", 0.2504, 0, 0.747], ["Zn", "2a", 0, 0, 0], ["Mo", "2d", 0, 0.5, 0.5], ["O", "4i", 0.2608, 0, 0.204], ["O", "8j", 0.0299, 0.2591, 0.2917]], "relaxed_in": "r²SCAN", "before_relaxation": {"source": "a calculated one from the Alexandria database", "space_group": "C2/m", "cell": {"a": 9.82, "b": 5.662, "c": 5.72, "beta": 125.43}, "sites": [["Sr", "4i", 0.2504, 0, 0.7449], ["Zn", "2a", 0, 0, 0], ["Mo", "2d", 0, 0.5, 0.5], ["O", "4i", 0.2614, 0, 0.1965], ["O", "8j", 0.0347, 0.2585, 0.2965]]}}, "notes_on_the_results": {"notes": ["Through its 12 O, Sr shares faces with 6 Sr, 4 Zn and 4 Mo, and corners with 12 Sr. Through its 6 O, Zn shares faces with 8 Sr, and corners with 6 Mo. Through its 6 O, Mo shares faces with 8 Sr, and corners with 6 Zn.", "Another structure of this formula, a measured one (COD 1563082) in space group I4/m, is level with the crystal, and has nearly the same volume.", "No moments survive from a start with parallel spins.", "The band gap is indirect, from the zone-boundary point k = (1, 0, −0.5) to the zone-boundary point k = (1, 0, 0). The least direct gap lies at the zone-boundary point k = (0, 0, 0.5). Here k is in the reciprocal axes of the conventional cell."]}, "run_times": {"relaxation_and_ground_state": ["The learned potential PET-MAD, first guess at the structure, which DFT may not use (10 atoms): 9 s on 4 vCPUs (Intel Xeon).", "r²SCAN single point, 2 runs (10 atoms): 18 s (4×4×4 k-mesh, spin-polarised) and 27 s (300 k-points) on 4 vCPUs (Intel Xeon).", "r²SCAN relaxation (10 atoms, 4×4×4 k-mesh, 4 steps): 16 s on 4 vCPUs (Intel Xeon).", "r²SCAN single point with band energies, 3 runs (10 atoms, 4×4×4 k-mesh): from 12 s (bands at 10 k-points) to 25 s (bands at 143 k-points) on 4 vCPUs (Intel Xeon), summing to 54 s.", "Together these used 8.3 vCPU-minutes."]}}